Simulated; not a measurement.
{"material": "β-AlGaO₃/β-Al₁.₂₅Ga₀.₇₅O₃ on β-Al₁.₂₅Ga₀.₇₅O₃(001)", "family": "junctions of β-Ga₂O₃'s alloys", "design": {"substrate": "beta-Al1.25Ga0.75O3", "face": "001", "first": "beta-AlGaO3", "second": "beta-Al1.25Ga0.75O3"}, "junction": "β-AlGaO₃/β-Al₁.₂₅Ga₀.₇₅O₃ on β-Al₁.₂₅Ga₀.₇₅O₃(001)", "structure": "β-gallia", "substrate": "β-Al₁.₂₅Ga₀.₇₅O₃", "face": "(001)", "method": {"program": "dft", "version": "0.2.0 for most permittivities and relaxations of superlattices", "settings": "PAW at 520 eV. Each layer is relaxed in r²SCAN as a strained bulk crystal. Its band edges are those of a dielectric-dependent hybrid, which is PBE0 with its share of exact exchange set once to the inverse of the layer's electronic permittivity in r²SCAN. r²SCAN adds the shifts from a finer k-mesh and from spin–orbit coupling. The potentials at the atoms of an r²SCAN superlattice line up the two layers, whose middles are held while the interfaces relax, and the barriers are the mean of its two interfaces'."}, "check_against_measurements": {"summary": "The barrier for electrons was compared with 10 measured junctions of β-(Al,Ga)₂O₃ on β-Ga₂O₃ (Bhuiyan et al., 2020, 2021 and 2023; Wakabayashi et al., 2018), each a valence offset from photoemission plus measured gaps, with up to 52% Al, which was rounded to eighths. Its mean error was 0.07 eV in a value and 0.12 eV in a change between two junctions, but nine of the ten come from one laboratory and are uncertain by 0.15 to 0.2 eV, and four are on (100), which isn't offered here since its calculated value depends by up to 0.2 eV on where the alloy's cell is cut. The barrier for holes, on which the type of alignment rests, failed its check, and the face's effect, alloys with In or more Al, other substrates and the gaps are unchecked.", "properties": {"barrier for electrons": {"bar": "met", "least_change_taken_as_resolved": "0.2 eV"}}, "failed": {"barrier for holes": "an error in a change of 0.133 eV, against a bar of 0.06 and 0.125 for predicting no change"}}, "warnings": "An alloy is one small ordered cell, the interfaces are undoped, and the atoms don't vibrate. Whether a layer could be grown, or would relax its strain, separate or take another structure, is untested.", "definitions": "The barrier for electrons is the second layer's conduction edge less the first's, and that for holes is the first's valence edge less the second's. Of the four methods, the last is the result, and the only one that the check against measurements speaks of. The substrate only sets the lattice in the plane. Strain is positive under tension, against a lattice that in an alloy is interpolated linearly between calculated ones.", "barriers_from_the_first_layer_into_the_second_eV": {"r²SCAN": {"electrons": 0.202, "holes": 0.002}, "HSE06": {"electrons": 0.186, "holes": 0.008}, "dielectric-dependent hybrid": {"electrons": 0.221, "holes": 0.071}, "that hybrid with spin–orbit coupling": {"electrons": 0.221, "holes": 0.071}}, "calculated_alignment": "between straddling and staggered, as one barrier is under 0.1 eV", "layers": [{"material": "β-AlGaO₃", "is_an_ordered_model_of_an_alloy": true, "strains_along_the_cell_vectors_in_the_plane_percent": [-0.47, -0.54], "principal_strains_in_the_plane_percent": [-0.54, -0.47], "strain_along_the_growth_percent": 0.1, "mean_bonds_A": {"Al–O": 1.926, "Ga–O in tetrahedra": 1.839}, "electronic_permittivity_r2scan": 3.34, "share_of_exact_exchange": 0.299, "orbitals_of_the_edges_r2scan": {"valence": {"O 2p": 0.982, "Ga 4p": 0.007}, "conduction": {"O 2s": 0.31, "O 2p": 0.059, "Al 3s": 0.194, "Ga 4s": 0.426, "Ga 4p": 0.009}}, "gap_eV": {"r²SCAN": 3.998, "HSE06": 5.149, "dielectric-dependent hybrid": 6.409, "that hybrid with spin–orbit coupling": 6.41}, "structure_before_relaxing_A": {"symbols": ["O", "O", "O", "O", "O", "O", "O", "O", "O", "O", "O", "O", "Al", "Al", "Al", "Al", "Ga", "Ga", "Ga", "Ga"], "cell": [[11.975, 0.0, 0.0], [0.0, 2.958, 0.0], [-1.379628, 0.0, 5.562742]], "positions": [[1.824116, 0.0, 0.611902], [7.811616, 1.479, 0.611902], [5.585036, 0.0, 1.429625], [11.572536, 1.479, 1.429625], [9.300428, 0.0, 2.430918], [3.312928, 1.479, 2.430918], [1.294945, 0.0, 3.131823], [7.282445, 1.479, 3.131823], [5.010337, 0.0, 4.133117], [-0.977163, 1.479, 4.133117], [8.771256, 0.0, 4.95084], [2.783756, 1.479, 4.95084], [7.470297, 0.0, 1.746701], [1.482797, 1.479, 1.746701], [3.125075, 0.0, 3.816041], [9.112575, 1.479, 3.816041], [10.614426, 0.0, 1.140362], [4.626926, 1.479, 1.140362], [-0.019054, 0.0, 4.42238], [5.968446, 1.479, 4.42238]]}, "structure_after_relaxing_A": {"symbols": ["O", "O", "O", "O", "O", "O", "O", "O", "O", "O", "O", "O", "Al", "Al", "Al", "Al", "Ga", "Ga", "Ga", "Ga"], "cell": [[11.975, 0.0, 0.0], [0.0, 2.958, 0.0], [-1.411273, 0.0, 5.551564]], "positions": [[1.812651, -0.0, 0.653292], [7.800151, 1.479, 0.653292], [5.634021, -0.0, 1.436969], [11.621521, 1.479, 1.436969], [9.260085, -0.0, 2.437748], [3.272585, 1.479, 2.437748], [1.303642, -0.0, 3.113816], [7.291142, 1.479, 3.113816], [4.929706, -0.0, 4.114595], [-1.057794, 1.479, 4.114595], [8.751076, -0.0, 4.898272], [2.763576, 1.479, 4.898272], [7.455206, -0.0, 1.768214], [1.467706, 1.479, 1.768214], [3.108521, -0.0, 3.78335], [9.096021, 1.479, 3.78335], [10.589857, -0.0, 1.125178], [4.602357, 1.479, 1.125178], [-0.02613, -0.0, 4.426386], [5.96137, 1.479, 4.426386]]}}, {"material": "β-Al₁.₂₅Ga₀.₇₅O₃", "is_an_ordered_model_of_an_alloy": true, "strains_along_the_cell_vectors_in_the_plane_percent": [0.0, 0.0], "principal_strains_in_the_plane_percent": [0.0, 0.0], "strain_along_the_growth_percent": -0.11, "mean_bonds_A": {"Al–O": 1.93, "Al–O in tetrahedra": 1.783, "Ga–O in tetrahedra": 1.836}, "electronic_permittivity_r2scan": 3.25, "share_of_exact_exchange": 0.308, "orbitals_of_the_edges_r2scan": {"valence": {"O 2p": 0.981, "Al 3p": 0.006, "Ga 4p": 0.006}, "conduction": {"O 2s": 0.308, "O 2p": 0.065, "Al 3s": 0.233, "Al 3p": 0.005, "Ga 4s": 0.38, "Ga 4p": 0.009}}, "gap_eV": {"r²SCAN": 4.203, "HSE06": 5.343, "dielectric-dependent hybrid": 6.701, "that hybrid with spin–orbit coupling": 6.701}, "structure_before_relaxing_A": {"symbols": ["O", "O", "O", "O", "O", "O", "O", "O", "O", "O", "O", "O", "Al", "Al", "Al", "Al", "Al", "Ga", "Ga", "Ga"], "cell": [[11.975, 0.0, 0.0], [0.0, 2.958, 0.0], [-1.372585, 0.0, 5.521966]], "positions": [[1.824891, 0.0, 0.607416], [7.812391, 1.479, 0.607416], [5.586846, 0.0, 1.419145], [11.574346, 1.479, 1.419145], [9.303506, 0.0, 2.413099], [3.316006, 1.479, 2.413099], [1.29891, 0.0, 3.108867], [7.28641, 1.479, 3.108867], [5.01557, 0.0, 4.102821], [-0.97193, 1.479, 4.102821], [8.777525, 0.0, 4.91455], [2.790025, 1.479, 4.91455], [7.472508, 0.0, 1.733897], [1.485008, 1.479, 1.733897], [3.129907, 0.0, 3.788069], [9.117407, 1.479, 3.788069], [10.61587, 0.0, 1.132003], [4.62837, 1.479, 1.132003], [-0.013455, 0.0, 4.389963], [5.974045, 1.479, 4.389963]]}, "structure_after_relaxing_A": {"symbols": ["O", "O", "O", "O", "O", "O", "O", "O", "O", "O", "O", "O", "Al", "Al", "Al", "Al", "Al", "Ga", "Ga", "Ga"], "cell": [[11.975, 0.0, 0.0], [0.0, 2.958, 0.0], [-1.40248, 0.0, 5.516134]], "positions": [[1.77551, 0.0, 0.654112], [7.805622, 1.479, 0.640788], [5.653427, 0.0, 1.434917], [11.550552, 1.479, 1.408937], [9.306945, -0.0, 2.388745], [3.261224, 1.479, 2.412826], [1.291428, -0.0, 3.087577], [7.324109, 1.479, 3.107372], [4.928849, -0.0, 4.078783], [-1.04264, 1.479, 4.078169], [8.811612, 0.0, 4.920395], [2.761918, 1.479, 4.868961], [7.490085, 0.0, 1.754527], [1.427447, 1.479, 1.753125], [3.104338, -0.0, 3.74991], [9.116916, 1.479, 3.78177], [10.609317, -0.0, 1.13047], [4.616356, 1.479, 1.125934], [-0.029895, 0.0, 4.397177], [5.962082, 1.479, 4.386839]]}}], "superlattice": {"thicknesses_A": {"β-Al₁.₂₅Ga₀.₇₅O₃": 13.8, "β-AlGaO₃": 13.9}, "atoms_held": [1, 4, 7, 10, 13, 16, 19, 21, 23, 25, 26, 28, 31, 34, 37, 39, 41, 44, 46, 48, 51, 53, 54, 56, 58, 60, 63, 66, 69, 72, 75, 78, 80, 82, 85, 88, 91, 93, 95, 98], "structure_before_relaxing_A": {"symbols": ["O", "O", "O", "O", "O", "O", "O", "O", "O", "O", "O", "O", "O", "O", "O", "O", "O", "O", "O", "O", "O", "O", "O", "O", "O", "O", "O", "O", "O", "O", "Al", "Al", "Al", "Al", "Al", "Al", "Al", "Al", "Al", "Al", "Al", "Al", "Al", "Ga", "Ga", "Ga", "Ga", "Ga", "Ga", "Ga", "O", "O", "O", "O", "O", "O", "O", "O", "O", "O", "O", "O", "O", "O", "O", "O", "O", "O", "O", "O", "O", "O", "O", "O", "O", "O", "O", "O", "O", "O", "Al", "Al", "Al", "Al", "Al", "Al", "Al", "Al", "Al", "Al", "Ga", "Ga", "Ga", "Ga", "Ga", "Ga", "Ga", "Ga", "Ga", "Ga"], "cell": [[11.975, 0.0, 0.0], [0.0, 2.958, 0.0], [4.940618, 0.0, 27.669245]], "positions": [[1.77551, 0.0, 0.654112], [12.34803, 0.0, 6.170246], [10.94555, 0.0, 11.68638], [7.805622, 1.479, 0.640788], [6.403142, 1.479, 6.156922], [5.000662, 1.479, 11.673056], [5.653427, 0.0, 1.434917], [4.250947, 0.0, 6.951051], [2.848467, 0.0, 12.467185], [11.550552, 1.479, 1.408937], [10.148072, 1.479, 6.925071], [8.745592, 1.479, 12.441205], [9.306945, 0.0, 2.388745], [7.904465, 0.0, 7.904879], [6.501985, 0.0, 13.421013], [3.261224, 1.479, 2.412826], [1.858744, 1.479, 7.92896], [12.431264, 1.479, 13.445094], [1.291428, 0.0, 3.087577], [11.863948, 0.0, 8.603711], [7.324109, 1.479, 3.107372], [5.921629, 1.479, 8.623506], [4.928849, 0.0, 4.078783], [3.526369, 0.0, 9.594917], [10.93236, 1.479, 4.078169], [9.52988, 1.479, 9.594303], [8.811612, 0.0, 4.920395], [7.409132, 0.0, 10.436529], [2.761918, 1.479, 4.868961], [13.334438, 1.479, 10.385095], [7.490085, 0.0, 1.754527], [6.087605, 0.0, 7.270661], [4.685125, 0.0, 12.786795], [1.427447, 1.479, 1.753125], [11.999967, 1.479, 7.269259], [10.597487, 1.479, 12.785393], [3.104338, 0.0, 3.74991], [1.701858, 0.0, 9.266044], [9.116916, 1.479, 3.78177], [7.714436, 1.479, 9.297904], [10.609317, 0.0, 1.13047], [9.206837, 0.0, 6.646604], [7.804357, 0.0, 12.162738], [4.616356, 1.479, 1.125934], [3.213876, 1.479, 6.642068], [13.786396, 1.479, 12.158202], [11.945105, 0.0, 4.397177], [10.542625, 0.0, 9.913311], [5.962082, 1.479, 4.386839], [4.559602, 1.479, 9.902973], [9.575814, 0.0, 17.219409], [8.164542, 0.0, 22.770973], [3.588314, 1.479, 17.219409], [14.152042, 1.479, 22.770973], [13.397184, 0.0, 18.003086], [11.985912, 0.0, 23.55465], [7.409684, 1.479, 18.003086], [5.998412, 1.479, 23.55465], [5.048248, 0.0, 19.003865], [15.611976, 0.0, 24.555429], [11.035748, 1.479, 19.003865], [9.624475, 1.479, 24.555429], [10.478078, 0.0, 14.128369], [9.066806, 0.0, 19.679933], [7.655533, 0.0, 25.231497], [4.490578, 1.479, 14.128369], [15.054306, 1.479, 19.679933], [13.643033, 1.479, 25.231497], [14.104142, 0.0, 15.129148], [12.69287, 0.0, 20.680712], [11.281596, 0.0, 26.232276], [8.116642, 1.479, 15.129148], [6.70537, 1.479, 20.680712], [5.294096, 1.479, 26.232276], [5.950512, 0.0, 15.912825], [4.539239, 0.0, 21.464389], [15.102966, 0.0, 27.015953], [11.938012, 1.479, 15.912825], [10.52674, 1.479, 21.464389], [9.115466, 1.479, 27.015953], [15.21837, 0.0, 18.334331], [13.807097, 0.0, 23.885895], [9.23087, 1.479, 18.334331], [7.819596, 1.479, 23.885895], [12.282958, 0.0, 14.797903], [10.871684, 0.0, 20.349467], [9.460412, 0.0, 25.901031], [6.295458, 1.479, 14.797903], [4.884185, 1.479, 20.349467], [15.447912, 1.479, 25.901031], [6.37802, 0.0, 17.691295], [4.966747, 0.0, 23.242859], [12.36552, 1.479, 17.691295], [10.954248, 1.479, 23.242859], [9.148306, 0.0, 15.440939], [7.737034, 0.0, 20.992503], [6.32576, 0.0, 26.544067], [3.160807, 1.479, 15.440939], [13.724534, 1.479, 20.992503], [12.31326, 1.479, 26.544067]]}, "structure_after_relaxing_A": {"symbols": ["O", "O", "O", "O", "O", "O", "O", "O", "O", "O", "O", "O", "O", "O", "O", "O", "O", "O", "O", "O", "O", "O", "O", "O", "O", "O", "O", "O", "O", "O", "Al", "Al", "Al", "Al", "Al", "Al", "Al", "Al", "Al", "Al", "Al", "Al", "Al", "Ga", "Ga", "Ga", "Ga", "Ga", "Ga", "Ga", "O", "O", "O", "O", "O", "O", "O", "O", "O", "O", "O", "O", "O", "O", "O", "O", "O", "O", "O", "O", "O", "O", "O", "O", "O", "O", "O", "O", "O", "O", "Al", "Al", "Al", "Al", "Al", "Al", "Al", "Al", "Al", "Al", "Ga", "Ga", "Ga", "Ga", "Ga", "Ga", "Ga", "Ga", "Ga", "Ga"], "cell": [[11.975, 0.0, 0.0], [0.0, 2.958, 0.0], [4.940618, 0.0, 27.669245]], "positions": [[1.768354, 0.0, 0.63485], [12.34803, 0.0, 6.170246], [10.940312, 0.0, 11.695832], [7.802472, 1.479, 0.638983], [6.403142, 1.479, 6.156922], [4.994163, 1.479, 11.669044], [5.651544, 0.0, 1.433657], [4.250947, 0.0, 6.951051], [2.835706, 0.0, 12.46386], [11.547692, 1.479, 1.404558], [10.148072, 1.479, 6.925071], [8.743021, 1.479, 12.451026], [9.30523, 0.0, 2.389091], [7.904465, 0.0, 7.904879], [6.501116, 0.0, 13.410507], [3.258874, 1.479, 2.406019], [1.858744, 1.479, 7.92896], [12.428673, 1.479, 13.457158], [1.289636, 0.0, 3.08088], [11.863948, 0.0, 8.603711], [7.32287, 1.479, 3.106837], [5.921629, 1.479, 8.623506], [4.927747, 0.0, 4.078595], [3.526369, 0.0, 9.594917], [10.931859, 1.479, 4.078319], [9.52988, 1.479, 9.594303], [8.811612, 0.0, 4.920395], [7.410764, 0.0, 10.436406], [2.761918, 1.479, 4.868961], [13.329595, 1.479, 10.385055], [7.488055, 0.0, 1.752463], [6.087605, 0.0, 7.270661], [4.668891, 0.0, 12.779494], [1.425587, 1.479, 1.738657], [11.999967, 1.479, 7.269259], [10.59459, 1.479, 12.800456], [3.101937, 0.0, 3.745307], [1.701858, 0.0, 9.266044], [9.11605, 1.479, 3.780336], [7.714436, 1.479, 9.297904], [10.607058, 0.0, 1.130268], [9.206837, 0.0, 6.646604], [7.808576, 0.0, 12.159079], [4.615902, 1.479, 1.120101], [3.213876, 1.479, 6.642068], [13.774647, 1.479, 12.159988], [11.945105, 0.0, 4.397177], [10.54461, 0.0, 9.917581], [5.962082, 1.479, 4.386839], [4.558286, 1.479, 9.898956], [9.580545, 0.0, 17.226405], [8.164542, 0.0, 22.770973], [3.59105, 1.479, 17.216404], [14.152042, 1.479, 22.770973], [13.397184, 0.0, 18.003086], [11.989953, 0.0, 23.558314], [7.409684, 1.479, 18.003086], [6.001516, 1.479, 23.545035], [5.048248, 0.0, 19.003865], [15.6116, 0.0, 24.564684], [11.035748, 1.479, 19.003865], [9.623393, 1.479, 24.552474], [10.45654, 0.0, 14.135772], [9.066806, 0.0, 19.679933], [7.657267, 0.0, 25.224825], [4.507936, 1.479, 14.123686], [15.054306, 1.479, 19.679933], [13.650127, 1.479, 25.248451], [14.107689, 0.0, 15.125608], [12.69287, 0.0, 20.680712], [11.273394, 0.0, 26.226877], [8.119652, 1.479, 15.139454], [6.70537, 1.479, 20.680712], [5.296833, 1.479, 26.206376], [5.962451, 0.0, 15.897728], [4.539239, 0.0, 21.464389], [15.144303, 0.0, 27.076096], [11.935466, 1.479, 15.913504], [10.52674, 1.479, 21.464389], [9.112444, 1.479, 27.014357], [15.21837, 0.0, 18.334331], [13.817293, 0.0, 23.890975], [9.23087, 1.479, 18.334331], [7.819831, 1.479, 23.881026], [12.279349, 0.0, 14.796897], [10.871684, 0.0, 20.349467], [9.455257, 0.0, 25.897453], [6.309952, 1.479, 14.77919], [4.884185, 1.479, 20.349467], [15.446561, 1.479, 25.936117], [6.375841, 0.0, 17.684012], [4.966747, 0.0, 23.242859], [12.365418, 1.479, 17.692676], [10.954248, 1.479, 23.242859], [9.142182, 0.0, 15.45791], [7.737034, 0.0, 20.992503], [6.317258, 0.0, 26.52074], [3.169336, 1.479, 15.435836], [13.724534, 1.479, 20.992503], [12.30235, 1.479, 26.536753]]}}, "run_times": ["r²SCAN relaxation of a strained layer in the DFT code, 2 runs (20 atoms): 14 to 23 s each on 16 vCPUs (AMD EPYC).", "r²SCAN bands and permittivity of a strained layer in the DFT code, 2 runs (20 atoms): 89 to 155 s each on 16 vCPUs (AMD EPYC, Intel Xeon).", "r²SCAN, HSE06, dielectric-dependent hybrid and spin–orbit levels of a strained layer in the DFT code, 2 runs (20 atoms): 48 to 55 s each on 16 vCPUs (AMD EPYC).", "r²SCAN relaxation of the superlattice (100 atoms): 148 s on 16 vCPUs (Intel Xeon)."]}